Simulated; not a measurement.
{"formula": "MgTi2(PO4)3", "space_group": "R-3c", "property": "refractive index and optical absorption", "method": {"name": "r²SCAN+U by independent particles, moved to HSE06's gap, without excitons, local fields, phonons or spin–orbit coupling", "program": "dft", "known_error": "We have no test on magnets, and in our tests on 54 other crystals with direct gaps over 1.2 eV, it missed the refractive index measured below the gap by 3% on average."}, "notes": ["Those differ slightly, which adds to the error of any difference between the runs, and can by itself fail a check.", "In a magnet one shift for all transitions is crude, and those within an ion's own shell, which colour many such crystals, are missing.", "HSE06 can hold up moments and open a false gap in a compound that is really a metal, as many with one d electron or a mixed valence are.", "The onsets share the error of HSE06's gap. In our tests on seven magnetic oxides of Ti or V, HSE06's gap was 0.9 to 2.2 eV wider than the measured one.", "Coordinates of k are in the reciprocal axes of the conventional cell.", "The remaining notes are on the crystal's structure and ground state.", "r²SCAN+U can choose the wrong magnetic order, or give one to a crystal that really has none.", "A U can give moments to a compound with one d electron that really has none, as it does the metal SrVO₃, and VO₂, whose ions really pair."], "caution": "Some of these results are doubtful; see the notes after them.", "structure": {"cell": {"a": 8.599, "c": 20.505}, "sites": [["Mg", "6b", 0, 0, 0], ["Ti", "12c", 0, 0, 0.144], ["P", "18e", 0.2962, 0, 0.25], ["O", "36f", 0.0086, 0.1984, 0.3107], ["O", "36f", 0.0165, 0.1828, 0.9252]], "relaxed_in": "r²SCAN+U (U = 1.4 eV on Ti)", "starting_structure": "a calculated one from the Materials Project"}, "values": {"refractive_index_at_long_wavelengths": 2.78, "electronic_permittivity": 7.72, "refractive_index_at_589_nm": 1.72, "refractive_index_at_589_nm_by_polarisation": {"across c": 1.84, "along c": 1.46}, "birefringence_at_long_wavelengths": 2.159, "birefringence_at_589_nm": 0.375, "abbe_number": null, "onset_of_direct_absorption_at_1_per_μm_eV": 0.47, "onset_above_band_gap_eV": 0.01, "onset_of_direct_absorption_at_10_per_μm_eV": 0.52, "direct_absorption_at_589_nm_per_μm": 0, "efficiency_of_an_ideal_solar_cell_0.5_μm_thick_by_direct_absorption_percent": 3.9}, "ground_state": {"method": "r²SCAN+U", "program": "dft", "energy_above_hull_meV_per_atom": 11, "magnetic_order": "ferromagnetic", "kind_of_order_is_decided_in_this_method": false}, "notes_on_the_results": {"notes": ["Every transition is moved up by 0.21 eV, which makes the least direct gap 0.47 eV, as in HSE06. That is also its band gap, to within 0.02 eV.", "The transition across r²SCAN+U's least direct gap, at a point near k = (0, 0, 0.96), is weak: its Kane energy 2|p|²/m is 0.08 eV, as a mean over polarisations (0.00 across c and 0.25 along c). No transition at that point up to 3.0 eV higher has a mean Kane energy of 1 eV. But absorption is strong just above that gap, so the transition across the least direct gap doesn't describe the edge.", "Some polarisation reaches 1 per μm at 0.47 eV, and at 0.59 eV all of them do, a spread of 0.11 eV. By axis, it is first reached at 0.59 eV across c and 0.47 eV along c.", "Up to 7 eV, the mean ε₂, smoothed, has peaks of 13 at 0.6 eV, 0.13 at 1.5 eV, 0.78 at 3.8 eV and 2.5 at 5.0 eV.", "The mean index rises by 0.1334 from 656 to 486 nm, for an Abbe number of 5.4, which doesn't count, since the crystal absorbs at or near those wavelengths.", "Sunlight (AM1.5G) offers 66.8 mA/cm² above the band gap of 0.46 eV, of which a film 500 nm thick on a mirror, with no reflection at its front, absorbs 23.0. With only the radiative loss of a perfect absorber with that gap, a film's efficiency would be 3.9%.", "Where absorption is strong near so narrow a direct gap, a small error in that gap changes the index greatly, even at long wavelengths. So the index, the permittivity and any birefringence may be far off.", "The remaining notes are on the crystal's structure and ground state.", "The magnetic order is undecided, since the lowest states are too close to rank with confidence.", "The gap depends on the order: in r²SCAN+U and on the same k-points, another state, with opposed spins and no net moment, has a gap that is 0.05 eV wider."]}, "run_times": {"this_property": ["HSE06 single point with band energies, 2 runs (36 atoms, 16 k-points, spin-polarised): 1.7 min (bands at 5 k-points) and 2.4 min (bands at 11 k-points) on 16 vCPUs (AMD EPYC).", "PBEsol+U single point, 2 runs (36 atoms, 9 k-points, spin-polarised): 18 to 19 s each on 4 vCPUs (AMD EPYC).", "PBEsol+U search for the lowest filling of the orbitals (36 atoms, 9 k-points, spin-polarised, light settings): 3.3 min on 4 vCPUs (AMD EPYC).", "HSE06 single point with band energies (36 atoms, 16 k-points, bands at 5 k-points, spin-polarised): 5.2 min on 16 vCPUs (AMD EPYC).", "r²SCAN+U single point with independent-particle optics, 2 runs (36 atoms, 98 k-points, spin-polarised): 52 s (1 k-point for the optics, 61 empty bands) and 15 min (119 empty bands) on 16 vCPUs (AMD EPYC).", "Together these used 7.0 vCPU-hours."]}}